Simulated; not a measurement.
{"formula": "CuAu3Zn", "space_group": "C2/c", "property": "electric field gradients and quadrupole couplings", "method": {"name": "r²SCAN", "program": "dft", "known_error": "These runs use's own PAW data, which differ from the ground state's."}, "notes": ["The gradients are for atoms at rest. Vzz is the tensor's principal value of largest size. A coupling is the size of eQVzz/h, for the isotope's tabulated quadrupole moment Q (Stone, IAEA, INDC(NDS)-0833, 2021). A site's number counts its element's sites in the structure's order.", "Spin–orbit coupling is left out, which can move the gradients at and beside Au. In our tests it moved some heavy elements' by next to nothing, and Bi's in Bi₂Se₃ by over half."], "caution": "Some of these results are doubtful; see the notes after them.", "values": {"sites": {"Cu": {"Vzz_1e21_V_per_m2": -0.9, "asymmetry": 0.16, "isotope": "63Cu", "quadrupole_coupling_size_MHz": 4.78, "highest_NQR_line_MHz": 2.4}, "Au1": {"Vzz_1e21_V_per_m2": 7.49, "asymmetry": 0.1, "Vzz_axis": "at 62° to its shortest bond (to Cu)", "isotope": "197Au", "quadrupole_coupling_size_MHz": 99.0, "highest_NQR_line_MHz": 49.6}, "Au2": {"Vzz_1e21_V_per_m2": 8.62, "asymmetry": 0.74, "Vzz_axis": "at 50° to its shortest bond (to Zn)", "isotope": "197Au", "quadrupole_coupling_size_MHz": 114, "highest_NQR_line_MHz": 62.0}, "Au3": {"Vzz_1e21_V_per_m2": 7.8, "asymmetry": 0.07, "Vzz_axis": "at 62° to its shortest bond (to Cu)", "isotope": "197Au", "quadrupole_coupling_size_MHz": 103, "highest_NQR_line_MHz": 51.6}, "Zn": {"Vzz_1e21_V_per_m2": 1.37, "asymmetry": 0.64, "isotope": "67Zn", "quadrupole_coupling_size_MHz": 4.05, "highest_NQR_line_MHz": 1.14}}}, "structure": {"cell": {"a": 4.57, "b": 15.117, "c": 4.572, "beta": 99.71}, "sites": [["Cu", "4e", 0, 0.152, 0.25], ["Au", "4e", 0, 0.5595, 0.25], ["Au", "4e", 0, 0.7503, 0.25], ["Au", "4e", 0, 0.9413, 0.25], ["Zn", "4e", 0, 0.3468, 0.25]], "relaxed_in": "r²SCAN", "starting_structure": "a calculated one from the Alexandria database"}, "ground_state": {"method": "r²SCAN", "program": "dft", "energy_above_hull_meV_per_atom": 3, "magnetic_order": "none"}, "notes_on_the_results": {"notes": ["By Löwdin's projections in the DFT code, Au1's d orbitals hold 9.78 electrons, and dxy + dx²−y² − (dxz + dyz)/2 − dz² is 0.00, with z along the axis of Vzz; Au2's d orbitals hold 9.77 electrons, and dxy + dx²−y² − (dxz + dyz)/2 − dz² is −0.01, with z along the axis of Vzz; Au3's d orbitals hold 9.78 electrons, and dxy + dx²−y² − (dxz + dyz)/2 − dz² is 0.00, with z along the axis of Vzz. These counts move charge from anions to cations, so they compare only between sites with like neighbours, and to about 0.03 electron. A positive imbalance makes Vzz more positive, but uneven p orbitals, which aren't counted, often outweigh it.", "The gradient at Au1, Au2 and Au3 is less sure than the known error says. Those of linear gold(I) were 11 to 38% too small, and those of square-planar gold(III) up to 1.9 mm/s off, most of all where the measured one is near zero.", "At Cu and Zn, a coarser mesh of k-points may change the gradient by up to a quarter, or by 0.04 × 10²¹ V/m² where it is small."]}, "run_times": {"this_property": ["r²SCAN single point with electric field gradients (10 atoms, 2,688 k-points): 1.8 min on 16 vCPUs (Intel Xeon).", "r²SCAN single point with electric field gradients on a coarser k-mesh as a check (10 atoms, 1,323 k-points): 63 s on 16 vCPUs (Intel Xeon).", "r²SCAN single point (10 atoms, 600 k-points): 23 s on 16 vCPUs (AMD EPYC).", "Together these used 51 vCPU-minutes."]}}